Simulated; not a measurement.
{"formula": "Sc4GaCSb", "space_group": "Cmcm", "property": "orbital make-up of the electronic states", "method": {"name": "r²SCAN, with Löwdin's projections of the states", "program": "our DFT code", "known_error": "In our tests on 61 crystals, our DFT code and VASP agreed within 0.05 eV on a centre and 1 point on a share nine times in ten, but another choice of orbitals often changes a share by 10 to 60% of itself, and typically moves a centre by 0.1 eV, or by 0.3 for an early metal's d and 0.7 for a metal's p."}, "notes": ["Our DFT code projects the states on free atoms' orbitals, made orthogonal by Löwdin's method, and our own script averages over energy, so counts and shares are approximate.", "A shell's centre is the mean energy of the middle 80% of its filled states, over all its element's atoms, and its marks are the means around their 10% and 90% points. Its count includes its share of the bonds, so a formally empty shell has one too.", "Energies are from the Fermi level, and states are counted down to −17 eV. A shell may have gaps between its marks, so its centre is a mean and needn't be a level. Weight in a distant band can pull a mark far out, and the centre too.", "Densities of states are of both spins, and are converged to about 5%, except beside narrow peaks and in dips. Those at the Fermi level are averaged over about 0.1 eV, so beside a steep edge they take in its tail.", "The rest of the states lies in shells that aren't named, such as most elements' outer s, or in no orbital, as between the atoms. Most metals' empty p shells aren't projected on, so their neighbours' counts and shares take in part of that weight.", "The d shell of Sc is wide enough to take in part of the neighbours' states, so its weight in the filled states and at the Fermi level can be too high.", "These states are calculated without spin–orbit coupling, which would split Sb 5p."], "values": {"filled_shells": {"Sc 3d": {"electrons_per_atom": 1.8, "centre_eV": -2.34, "lower_mark_eV": null, "upper_mark_eV": -0.7}, "Ga 4s": {"electrons_per_atom": 1.3, "centre_eV": -6.2, "lower_mark_eV": -6.6, "upper_mark_eV": -4.1}, "Ga 4p": {"electrons_per_atom": 2.9, "centre_eV": -1.44, "lower_mark_eV": -3.7, "upper_mark_eV": -0.7}, "C 2p": {"electrons_per_atom": 3.5, "centre_eV": -2.94, "lower_mark_eV": -4.3, "upper_mark_eV": -1.8}, "Sb 5s": {"electrons_per_atom": 1.6, "centre_eV": -10.06, "lower_mark_eV": -10.5, "upper_mark_eV": -8.7}, "Sb 5p": {"electrons_per_atom": 4.0, "centre_eV": -3.27, "lower_mark_eV": -4.4, "upper_mark_eV": -2.0}}, "states_at_the_fermi_level_per_eV_per_atom": 0.095, "mean_states_per_eV_per_atom_in_ranges_from_the_fermi_level": {"−1.5 to 0 eV": 0.55, "−0.3 to 0 eV": 0.079, "0 to 0.3 eV": 0.43, "0 to 1.5 eV": 0.75}, "shares_at_the_fermi_level_percent": {"Sc 3d": 83, "Ga 4p": 9, "Sb 5p": 2, "C 2p": 1, "the rest": 5}, "states_at_the_fermi_level_per_eV_per_atom_of_its_element": {"Sc 3d": 0.14, "Ga 4s": 0.001, "Ga 4p": 0.06, "C 2p": 0.008, "Sb 5s": 0.001, "Sb 5p": 0.01}}, "structure": {"cell": {"a": 6.224, "b": 14.592, "c": 6.228}, "sites": [["Sc", "4c", 0, 0.0873, 0.25], ["Sc", "4c", 0, 0.404, 0.25], ["Sc", "8d", 0.25, 0.25, 0], ["Ga", "4c", 0, 0.8867, 0.25], ["C", "4c", 0, 0.2485, 0.25], ["Sb", "4c", 0, 0.6057, 0.25]], "relaxed_in": "r²SCAN", "starting_structure": "a calculated one from the Alexandria database"}, "ground_state": {"method": "r²SCAN", "program": "our DFT code", "energy_above_hull_meV_per_atom": 24, "magnetic_order": "none"}, "notes_on_the_results": {"notes": ["Part of Sc 3d lies far down, among the s bands, which pull its lower mark down to −6.6 eV, so that isn't given as a value.", "Within 1.5 eV of the Fermi level the density of states, per eV and atom and averaged over about 0.1 eV, is highest (1.81) at the upper end of that range. Within 1.5 eV of the Fermi level it is lowest (0.067) at −0.10 eV."]}, "run_times": {"this_property": ["Our DFT code, r²SCAN single point with density of states (14 atoms, 6×6×6 k-mesh, 1,584-point k-mesh for the density of states): 46 s on 16 vCPUs (AMD EPYC)."]}}